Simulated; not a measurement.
{"formula": "BaGa2Si2O8", "space_group": "C2/c", "property": "point defect", "of": {"defect": "Mg on Ga's site", "site": ["Ga", "8f", 0.1301, 0.434, 0.886]}, "method": {"name": "r²SCAN supercell at one k-point, searched from several starting structures in PBEsol, relaxed in VASP, given its energies by single points in our DFT code, corrected for its size, and set against HSE06's band edges", "program": "VASP 6.6.1 for the supercells' structures, with our DFT code for their energies, our DFT code for the band edges and the permittivity, and pydefect 0.10.1 for the correction", "known_error": "Twenty-four acceptors' levels were 0.26 eV from measured ones on average, and mostly too deep, and localised holes were up to 0.8 eV too deep; formation energies were 0.5 eV off for Schottky and Frenkel pairs, nearly all in halides, and a like calculation of neutral oxygen vacancies was 0.8 eV off. All those tests but the oxygen vacancies' had VASP's energies for the supercells, and not our DFT code's. The cells weren't relaxed again in our DFT code, which would usually change the energies only slightly. A capture's relaxation and emission peak are more sensitive to that."}, "notes": ["Charges from +1 to −1 were calculated, in a supercell of 104 atoms whose images lie 12.0 Å apart. There, at one mean-value k-point, away from Γ, VASP relaxed eleven defect structures with PBEsol, and then, with r²SCAN, the best at each charge that the defect held. A relaxation stops, often at its first step in the second functional, once it is predicted to gain under 4 meV more in the first or 8 meV in the second, and that gain is counted. One that runs out of steps may have up to 50 meV left. The size correction (after Kumagai and Oba) uses a static permittivity of 6.3 to 9.7 by axis. Of two sites it is on the one that is lowest at a charge of −1, by 0.08 eV in PBEsol. Its other charges were started only there, and on another site its levels may differ.", "The remaining notes are on the crystal's structure and ground state.", "A real form can lie above another if it is made at high pressure or temperature. DFT can also misrank two forms, as r²SCAN puts rutile above anatase, and hcp Co above bcc.", "The gap in r²SCAN is typically 20 to 30% too narrow, by our tests."], "caution": "Some of these results are doubtful; see the notes after them.", "values": {"host_band_gap_eV": 6.0, "stable_charges": [0, -1], "further_charges_may_be_stable": true, "transition_levels": [{"charges": "0/-1", "above_valence_band_eV": 2.03, "below_conduction_band_eV": 3.97, "kind": "hole localised at the defect"}], "formation_energy_with_fermi_level_at_valence_band_top_eV": {"0": 1.78, "-1": 3.81}, "formation_energy_with_fermi_level_in_mid_gap_eV": 0.81, "growth_for_these_energies": {"favours_the_defect": "most", "chemical_potentials_from_elements_at_0_K_eV": {"Mg": -5.09, "Ga": -3.72}, "in_equilibrium_with": ["O₂ gas at 1000 K and 1 bar", "solid BaSi₂O₅ from the Materials Project", "solid Mg₂SiO₄ from the Materials Project", "solid Ba₂MgSi₂O₇ from the Materials Project"]}, "unpaired_electrons": {"0": 1, "-1": 0}, "capture_of_a_carrier": {"charge_before": 0, "captures": "electron", "zero_phonon_line_eV": 3.97, "relaxation_energy_eV": 1.51, "mean_phonon_energy_meV": 70, "huang_rhys_factor": null, "classical_barrier_to_nonradiative_capture_eV": 1.01, "emission_peak_if_radiative_eV": 2.46, "emission_width_at_300_K_eV": 0.82}}, "structure": {"cell": {"a": 13.497, "b": 13.243, "c": 8.75, "beta": 100.86}, "sites": [["Ba", "8f", 0.1861, 0.2499, 0.2157], ["Ga", "8f", 0.0762, 0.1239, 0.534], ["Ga", "8f", 0.1301, 0.434, 0.886], ["Si", "8f", 0.0766, 0.3621, 0.5204], ["Si", "8f", 0.1444, 0.0706, 0.9046], ["O", "8f", 0.0447, 0.3676, 0.9917], ["O", "8f", 0.0604, 0.1172, 0.9967], ["O", "8f", 0.1072, 0.2496, 0.4689], ["O", "8f", 0.1159, 0.4308, 0.3894], ["O", "8f", 0.1353, 0.051, 0.3984], ["O", "8f", 0.1376, 0.3838, 0.6951], ["O", "8f", 0.1425, 0.1187, 0.7341], ["O", "8f", 0.2499, 0.1159, 0.0043]], "relaxed_in": "r²SCAN", "starting_structure": "a measured one from the Crystallography Open Database"}, "ground_state": {"method": "r²SCAN", "program": "our DFT code", "energy_above_hull_meV_per_atom": 10, "magnetic_order": "none"}, "notes_on_the_results": {"notes": ["Aligned by the mean electrostatic potential, HSE06's valence-band top lies 0.84 eV below r²SCAN's, and its conduction-band bottom 0.37 eV above r²SCAN's, whose gap is 4.80 eV with the supercell's settings. Unless it is said below, a deep level stays put while those edges move, so its depth changes by that edge's shift.", "The formation energies and levels are from single points in our DFT code with r²SCAN, at the same k-point, on the structures that VASP relaxed: the perfect cell's and the defect's at charges of +1, 0 and −1, and also as the trapped hole distorts it. The elements' energies are our DFT code's too, as the chemical potentials are. The structures, the spins, the orbitals that decide which states count and the relaxation that follows a capture are VASP's. So are r²SCAN's own gap and band edges above, and the energy by which the perfect crystal traps a carrier, which therefore compares only roughly with the energies here.", "At the level (0/−1) the hole is localised on a single O (one with 1 Ba, 1 Mg and 1 Si neighbours). Its energy is taken from the orbital that it empties, in the distorted cell with that orbital filled, since r²SCAN would spread it out, and moves with the valence-band top from r²SCAN to HSE06. It isn't known whether the defect can turn positive, since no starting structure put a second hole into the first one's distortion.", "At a charge of −1, it has 4 O at 1.89 to 1.93 Å, where Ga had 4 O at 1.80 to 1.84 Å. At a charge of 0 the defect has the localised hole. 81% of its orbital is on one O, with 10% on another O nearby. The first O's bond to Si, of 1.59 Å, lengthens by 0.08 Å, its bond to Mg, of 1.93 Å, lengthens by 0.11 Å, and its bond to Ba, of 2.74 Å, lengthens by 0.39 Å.", "At a charge of 0 the defect can capture an electron from the conduction-band bottom, which frees 3.97 eV. The atoms then move, by 5.4 amu^½ Å in mass-weighted distance, and give 1.51 eV to phonons, so the emission peaks at 2.46 eV. Of that relaxation, 0.41 eV is the correction for the cell's size, mostly for the ions' polarisation beyond it. The motion and its forces are only those within the cell. By the forces that set off that motion, the phonons' mean energy is 70 meV, and so the Huang–Rhys factor is 21. That makes the band 0.77 eV wide at half its height in the cold, and 0.82 eV at 300 K. The two states' parabolas cross 1.0 eV up, which is the classical barrier to capture without light. Any error in HSE06's gap passes into these energies. Stiff modes rule the phonons' mean energy, and far softer ones the atoms' motion, so that Huang–Rhys factor can't be trusted. The electron is taken from its band's edge, though by this method it first traps itself in this crystal, by 0.42 eV, which would lower the zero-phonon line by as much. In our tests in GaN, this method's emission peaks were 0.15 to 0.9 eV too low.", "These further numbers aren't settled. A state at a charge of +1 isn't counted, since this method can't put a further, loosely held hole on the same footing as the trapped first one. If it is counted, then by r²SCAN's own states, at +1, 0 and −1, without the trapped one, (+1/0) lies 0.75 eV above the valence-band top.", "By this method a hole also traps itself in the perfect crystal, by 1.00 eV, so no more than the rest of its depth binds it to the defect.", "O₂ is taken as no richer than at 1000 K and 1 bar, and all else is at 0 K. With the Fermi level less than 2.19 eV below the conduction-band bottom its energy is below zero, so it would form until it had pushed the Fermi level back.", "Only the nearest neighbours are listed, so longer bonds may be left out. HSE06 often makes so wide a gap too narrow, by a few tenths of an eV or, in the widest, by over 2 eV, so levels may lie further from one edge or both than is given, and one just inside the true gap may be missed. The edges' error also passes into the formation energies of charged states, and of those with a shallow or localised carrier.", "The remaining notes are on the crystal's structure and ground state.", "The crystal lies 10 meV per atom above another structure of this formula, one built by analogy with a form of BaAl₂Si₂O₈, in space group P2_1/c."]}, "run_times": {"this_property": ["Our DFT code, r²SCAN single point (52 atoms, 18 k-points): 15 s on 16 vCPUs (AMD EPYC).", "Our DFT code, r²SCAN single point, 5 runs (104 atoms, 1 k-point): from 59 s (charged cell) to 8.3 min (spin-polarised, charged cell) on 4 vCPUs (Intel Xeon), summing to 14 min.", "Our DFT code, HSE06 single point (52 atoms, 8 k-points): 4.4 min on 32 vCPUs (AMD EPYC).", "Our DFT code, r²SCAN single point with band energies (52 atoms, 30 k-points, bands at 4 k-points): 23 s on 16 vCPUs (AMD EPYC).", "Our DFT code, r²SCAN single point with band energies (52 atoms, 30 k-points, bands at 12 k-points): 86 s on 4 vCPUs (Intel Xeon).", "Our DFT code, r²SCAN DFPT Γ-point phonons, permittivity and Born charges with their ground state (52 atoms, 18 k-points, further k-points of its own for the field's response): 5.2 min on 16 vCPUs (Intel Xeon).", "pydefect, finite-size charge corrections, 20 runs: 2 to 5 s each on 4 vCPUs, summing to 57 s.", "Its runs, timed or not, include those on the perfect crystal, and any on an element, but not those behind its hull of competing phases."]}}